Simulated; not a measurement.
{"formula": "C12H8Br2N2O2Ru", "space_group": "Pc", "property": "band gap", "method": {"name": "HSE06, without phonons or spin–orbit coupling, but for the values that name the coupling", "program": "dft", "known_error": ""}, "notes": ["If this gap lies between the filled and the empty d levels of Ru, excitations within that shell can absorb light far below it.", "Coordinates of k are in the reciprocal axes of the conventional cell."], "structure": {"cell": {"a": 8.26, "b": 6.865, "c": 13.265, "beta": 113.8}, "sites": [["N", "2a", 0, 0.0612, 0], ["N", "2a", 0.0081, 0.3945, 0.9012], ["H", "2a", 0.1348, 0.1673, 0.6011], ["H", "2a", 0.1542, 0.3859, 0.3707], ["H", "2a", 0.5572, 0.1115, 0.875], ["H", "2a", 0.5633, 0.3712, 0.8038], ["H", "2a", 0.5689, 0.1948, 0.472], ["H", "2a", 0.5904, 0.3198, 0.2213], ["H", "2a", 0.8677, 0.3392, 0.5901], ["H", "2a", 0.8964, 0.1951, 0.2527], ["Ru", "2a", 0.2239, 0.221, 0.0055], ["C", "2a", 0.0057, 0.1071, 0.5524], ["C", "2a", 0.0222, 0.4374, 0.3544], ["C", "2a", 0.3913, 0.0473, 0.0971], ["C", "2a", 0.405, 0.375, 1.0004], ["C", "2a", 0.6843, 0.0498, 0.9264], ["C", "2a", 0.6933, 0.4259, 0.8178], ["C", "2a", 0.6909, 0.1235, 0.4813], ["C", "2a", 0.7091, 0.3997, 0.2702], ["C", "2a", 0.8409, 0.1406, 0.9374], ["C", "2a", 0.8452, 0.3247, 0.8832], ["C", "2a", 0.8543, 0.2034, 0.5458], ["C", "2a", 0.8758, 0.3305, 0.2877], ["O", "2a", 0.4928, 0.0625, 0.653], ["O", "2a", 0.5182, 0.4684, 0.9972], ["Br", "2a", 0.2056, 0.0388, 0.8348], ["Br", "2a", 0.2145, 0.4174, 0.1657]], "relaxed_in": "r²SCAN+rVV10", "starting_structure": "a measured one from the Crystallography Open Database"}, "values": {"band_gap_eV": 3.08, "gap_type": "indirect", "valence_top_at": "Γ", "conduction_bottom_at": "zone-boundary point k = (0.5, 0.5, 0)", "least_direct_gap_eV": 3.19, "least_direct_gap_at": "zone-boundary point k = (0.5, 0.5, 0)", "band_gap_with_spin_orbit_eV": 3.03}, "ground_state": {"method": "r²SCAN+rVV10", "program": "dft", "energy_above_hull_meV_per_atom": 202, "band_gap_eV": 2.22, "magnetic_order": "none"}, "notes_on_the_results": {"notes": ["The gap with spin–orbit coupling is HSE06's, less the 0.05 eV that the coupling takes from the gap in r²SCAN on this structure."]}, "run_times": {"this_property": ["HSE06 single point with band energies (54 atoms, 18 k-points, bands at 6 k-points): 76 s on 32 vCPUs (Intel Xeon).", "r²SCAN single point, 2 runs (54 atoms): 10 s (18 k-points) and 40 s (60 k-points) on 16 vCPUs (Intel Xeon).", "r²SCAN single point with band energies, 2 runs (54 atoms, 18 k-points): 32 s (bands at 41 k-points) and 35 s (bands at 45 k-points) on 16 vCPUs (Intel Xeon).", "r²SCAN+SOC single point with band energies (54 atoms, 18 k-points, with a search for the band edges over many further k-points): 4.4 min on 16 vCPUs (Intel Xeon).", "Together these used 2.4 vCPU-hours.", "Of these, the runs added for a study of the band edges with spin–orbit coupling (methods run: r²SCAN, r²SCAN+SOC) used 1.7 vCPU-hours.", "A calculation may also rest on runs that weren't added for it."]}}